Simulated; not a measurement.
{"formula": "Y6AsP2S3", "space_group": "C2/m", "property": "plasma frequency and Fermi velocity", "method": {"name": "r²SCAN", "program": "The DFT code and BoltzTraP2 26.3.1", "known_error": "In our tests on 28 metals, its plasma frequencies missed the measured ones by 13% in the median and were mostly too high, most of all in the magnets Fe and FeSn, at 1.7 and 2.6 times the measured."}, "notes": ["BoltzTraP2 interpolated the bands from 4730 irreducible k-points. The sums over the Fermi surface are at 300 K, without spin–orbit coupling. The plasma frequency is Drude's, unscreened. All electrons are taken to have one mean free path λ, which isn't calculated. Correlations that make electrons heavier are left out."], "structure": {"cell": {"a": 17.364, "b": 3.983, "c": 7.967, "beta": 103.14}, "sites": [["Y", "4i", 0.1676, 0, 0.0915], ["Y", "4i", 0.169, 0, 0.5784], ["Y", "4i", 0.4975, 0, 0.7473], ["As", "2a", 0, 0, 0], ["P", "4i", 0.3331, 0, 0.6662], ["S", "2c", 0, 0, 0.5], ["S", "4i", 0.334, 0, 0.1665]], "relaxed_in": "r²SCAN", "starting_structure": "a calculated one from the Alexandria database"}, "values": {"plasma_frequency_eV": 4.55, "rms_fermi_velocity_1e5_m_per_s": 7.56, "resistivity_times_mean_free_path_1e-16_ohm_m2": 18.8, "lowest_plasma_frequency_eV": 4.22, "highest_plasma_frequency_eV": 4.89, "resistivity_times_mean_free_path_along_best_axis_1e-16_ohm_m2": 16.7, "resistivity_times_mean_free_path_along_worst_axis_1e-16_ohm_m2": 20.8}, "ground_state": {"method": "r²SCAN", "program": "dft", "energy_above_hull_meV_per_atom": 4, "magnetic_order": "none"}, "notes_on_the_results": {"notes": ["The plasma frequency is 4.89 eV at 7° from the normal to the bc plane, 4.51 along b and 4.22 at 7° from c, with a root mean square of 4.55. On their own k-mesh, these sums have 0.31 states per eV and atom at the Fermi level.", "The resistivity times λ is 16.7 × 10⁻¹⁶ Ω m² at 4° from a, 19.4 along b and 20.8 at 4° from the normal to the ab plane, with a harmonic mean of 18.8."]}, "run_times": {"this_property": ["r²SCAN single point with band energies, 12 runs (12 atoms, 200 k-points): from 13 s (bands at 82 k-points) to 67 s (bands at 320 k-points) on 16 vCPUs, summing to 6.9 min.", "BoltzTraP2, band interpolation and Boltzmann transport, 4 runs (12 atoms, 5 bands): from 5 s (82 irreducible k-points) to 27 s (1,886 irreducible k-points) on 4 vCPUs (Intel Xeon), summing to 45 s.", "BoltzTraP2, band interpolation and Boltzmann transport (12 atoms, 5 bands, 4,730 irreducible k-points): 60 s on 32 vCPUs (AMD EPYC).", "Together these used 2.4 vCPU-hours."]}}